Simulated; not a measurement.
{"formula": "SiO2", "space_group": "Cc", "property": "pair of antisites", "of": {"defect": "O and Si on each other's sites", "charge": 0}, "method": {"name": "r²SCAN supercell, relaxed in a fixed cell", "program": "dft", "known_error": "It wasn't checked against measurement; in our tests larger cells changed it by up to 0.52 eV, and may change it by more where the two atoms aren't neighbours or leave their sites."}, "notes": ["Only the neutral defect was calculated, though in a crystal with a gap a charged one may cost less.", "An element's sites are numbered in the order in which the structure lists them.", "The remaining notes are on the crystal's structure and ground state.", "The gap in r²SCAN is typically 20 to 30% too narrow, by our tests."], "caution": "The crystal's structure or ground state is in some doubt; see the notes after the results.", "structure": {"cell": {"a": 5.053, "b": 8.613, "c": 8.282, "beta": 91.94}, "sites": [["Si", "4a", 0, 0.1262, 0], ["Si", "4a", 0.0026, 0.2096, 0.6257], ["O", "4a", 0.2995, 0.1562, 0.0661], ["O", "4a", 0.301, 0.2705, 0.6041], ["O", "4a", 0.4402, 0.4433, 0.0183], ["O", "4a", 0.4624, 0.328, 0.313]], "relaxed_in": "r²SCAN", "starting_structure": "a calculated one from the Materials Project"}, "values": {"energy_to_exchange_two_nearby_atoms_eV": null}, "ground_state": {"method": "r²SCAN", "program": "dft", "energy_above_hull_meV_per_atom": 8, "magnetic_order": "none"}, "notes_on_the_results": {"notes": ["Its energy isn't settled. Of the 41 atoms over 5.0 Å away, it moves 4 by more than the 0.5 Å that is allowed. The largest such move is O's 0.53 Å, so the supercell may be too small for it, or the crystal unstable. In a supercell of 96 atoms that repeats every 11.9 Å, the calculation gave 14.87 eV for the exchange of O3–Si2 (4.36 Å). A lone swap's energy in this crystal may be very different, so nothing here counts as a value. A learned potential (PET-OMat) finds the crystal itself ready to distort, which may be its own error, so DFT started from the undistorted crystal. Other minima weren't looked for, and one may be lower. O1–Si2 (1.61 Å), O1–Si1 (1.61 Å), O4–Si1 (1.60 Å), O3–Si2 (1.61 Å), O3–Si1 (1.61 Å), O2–Si1 (1.61 Å), O2–Si2 (1.61 Å), O4–Si2 (1.60 Å), O3–Si1 (3.52 Å) and O1–Si2 (3.53 Å) don't count, since on relaxing one of the two atoms goes back to its own site. But the exchange of O1–Si2 (1.61 Å) then leaves another defect, with an atom of O 1.1 Å from the nearest O site. That takes only about 6.9 eV, on the relaxation's k-points and with no further check, so the crystal may disorder more easily than its swap suggests.", "The remaining notes are on the crystal's structure and ground state.", "The crystal lies 8 meV per atom above another structure of this formula, a measured one (COD 9005017) in space group P3_221."]}, "run_times": {"this_property": ["The learned potential PET-OMat, relaxations of a supercell with an antisite pair, 2 runs (96 atoms): 2.5 min (8 defect positions) and 5.3 min (22 defect positions) on 16 vCPUs (AMD EPYC).", "r²SCAN relaxation in a fixed cell, 35 runs (96 atoms, 9 k-points): from 55 s (7 steps) to 6.8 min (spin-polarised, 19 steps) on 16 vCPUs, summing to 90 min.", "r²SCAN single point, 61 runs (96 atoms): from 29 s to 3.0 min (both of those: 9 k-points, spin-polarised) on 16 vCPUs, summing to 61 min.", "r²SCAN single point, 2 runs (12 atoms): 5 s (72 k-points) and 9 s (96 k-points) on 4 vCPUs (AMD EPYC).", "Together these used 42 vCPU-hours.", "Its runs, timed or not, include those on the perfect crystal."]}}